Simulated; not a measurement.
{"formula": "C14H11ClN2O4S", "space_group": "P2_1", "property": "orbital make-up of the electronic states", "method": {"name": "r²SCAN+rVV10, with Löwdin's projections of the states", "program": "our DFT code", "known_error": "In our tests on 61 crystals, our DFT code and VASP agreed within 0.05 eV on a centre and 1 point on a share nine times in ten, but another choice of orbitals often changes a share by 10 to 60% of itself, and typically moves a centre by 0.1 eV, or by 0.3 for an early metal's d and 0.7 for a metal's p."}, "notes": ["Our DFT code projects the states on free atoms' orbitals, made orthogonal by Löwdin's method, and our own script averages over energy, so counts and shares are approximate.", "A shell's centre is the mean energy of the middle 80% of its filled states, over all its element's atoms, and its marks are the means around their 10% and 90% points. Its count includes its share of the bonds, so a formally empty shell has one too.", "Energies are from the valence-band top, and states are counted down to −12 eV. A shell may have gaps between its marks, so its centre is a mean and needn't be a level. Weight in a distant band can pull a mark far out, and the centre too.", "The shares of the highest filled and the lowest empty state are means over any states that are degenerate with them. Those within 0.3 eV can differ, since a flatter band nearby can outweigh that state.", "The rest of the states lies in shells that aren't named, such as most elements' outer s, or in no orbital, as between the atoms.", "The remaining notes are on the crystal's structure and ground state.", "In a crystal of molecules, the gap in r²SCAN+rVV10 was typically 35 to 45% narrower than by G₀W₀ in our tests."], "caution": "Some of these results are doubtful; see the notes after them.", "structure": {"cell": {"a": 8.057, "b": 6.984, "c": 12.166, "beta": 103.46}, "sites": [["C", "2a", 0.0132, 0, 0.4714], ["C", "2a", 0.1142, 0.4663, 0.3522], ["C", "2a", 0.1233, 0.4988, 0.4659], ["C", "2a", 0.247, 0.578, 0.6582], ["C", "2a", 0.2644, 0.4825, 0.315], ["C", "2a", 0.2765, 0.5449, 0.5405], ["C", "2a", 0.2972, 0.269, 0.7718], ["C", "2a", 0.3567, 0.4447, 0.7435], ["C", "2a", 0.366, 0.8728, 0.1381], ["C", "2a", 0.4032, 0.1472, 0.8472], ["C", "2a", 0.4174, 0.5315, 0.3899], ["C", "2a", 0.426, 0.5621, 0.5042], ["C", "2a", 0.4288, 0.699, 0.1075], ["C", "2a", 0.4742, 0.996, 0.2112], ["H", "2a", -0.0057, 0.4286, 0.2948], ["H", "2a", -0.002, 0.5536, 0.6986], ["H", "2a", 0.0316, 0.825, 0.9234], ["H", "2a", 0.0548, 0.0691, 0.9267], ["H", "2a", 0.1664, 0.227, 0.7357], ["H", "2a", 0.2418, 0.8517, 0.6305], ["H", "2a", 0.2623, 0.4567, 0.227], ["H", "2a", 0.3565, 0.011, 0.8699], ["H", "2a", 0.426, 0.1321, 0.2327], ["H", "2a", 0.4531, 0.0978, 0.4391], ["H", "2a", 0.4676, 0.0449, 0.6409], ["O", "2a", 0.051, 0.7879, 0.1346], ["O", "2a", 0.1323, 0.1285, 0.1356], ["O", "2a", 0.1679, 0.9771, 0.5085], ["O", "2a", 0.2834, 0.7665, 0.6962], ["N", "2a", 0.0645, 0.5347, 0.6383], ["N", "2a", 0.1029, 0.9398, 0.9587], ["S", "2a", 0.1478, 0.9363, 0.0949], ["Cl", "2a", 0.3023, 0.5429, 0.0136]], "relaxed_in": "r²SCAN+rVV10", "starting_structure": "a measured one from the Crystallography Open Database"}, "values": {"filled_shells": {"C 2p": {"electrons_per_atom": 2.7, "centre_eV": -4.55, "lower_mark_eV": -9.4, "upper_mark_eV": -0.6}, "H 1s": {"electrons_per_atom": 0.6, "centre_eV": -5.99, "lower_mark_eV": -10.0, "upper_mark_eV": -2.8}, "O 2p": {"electrons_per_atom": 4.8, "centre_eV": -3.46, "lower_mark_eV": -7.4, "upper_mark_eV": -0.8}, "N 2p": {"electrons_per_atom": 4.1, "centre_eV": -5.01, "lower_mark_eV": -9.7, "upper_mark_eV": -0.7}, "S 3p": {"electrons_per_atom": 1.6, "centre_eV": -7.51, "lower_mark_eV": -10.3, "upper_mark_eV": -4.9}, "Cl 3p": {"electrons_per_atom": 5.1, "centre_eV": -3.07, "lower_mark_eV": -6.5, "upper_mark_eV": -1.1}}, "shares_within_0.3_eV_of_the_valence_band_top_percent": {"C 2p": 72, "N 2p": 11, "O 2p": 10, "Cl 3p": 6, "the rest": 1}, "shares_within_0.3_eV_of_the_conduction_band_bottom_percent": {"C 2p": 77, "O 2p": 10, "N 2p": 5, "S 3p": 1, "Cl 3p": 1, "H 1s": 1, "the rest": 6}, "shares_of_the_highest_filled_state_percent": {"C 2p": 79, "Cl 3p": 10, "N 2p": 7, "O 2p": 3, "the rest": 1}, "shares_of_the_lowest_empty_state_percent": {"C 2p": 74, "O 2p": 12, "N 2p": 6, "H 1s": 1, "S 3p": 1, "Cl 3p": 1, "the rest": 5}}, "ground_state": {"method": "r²SCAN+rVV10", "program": "our DFT code", "energy_above_hull_meV_per_atom": 264, "magnetic_order": "none"}, "notes_on_the_results": {"notes": ["What a shell has below the lowest energy that is counted, as in the 2s bands of N, O and F, is left out, so its count can be short. That limit may run through a band here, so the marks and centres of S 3p may depend on it."]}, "run_times": {"this_property": ["Our DFT code, r²SCAN+rVV10 single point with density of states (66 atoms, 48 k-points, 280-point k-mesh for the density of states): 3.2 min on 16 vCPUs (AMD EPYC)."]}}